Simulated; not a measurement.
{"formula": "Cs2CdCrS4", "space_group": "Fddd", "property": "band gap", "method": {"name": "HSE06, without phonons or spin–orbit coupling", "program": "dft", "known_error": "In our tests on 44 magnetic insulators of 3d metals, HSE06 missed the measured gap, mostly an edge of absorption, by 0.7 eV on average, and was usually too wide."}, "notes": ["Whether the gap is direct is judged in the zone of the magnetic cell, which is twice as large as the crystal's primitive cell and folds its bands.", "HSE06 can open a false gap in a magnetic chalcogenide, pnictide or intermetallic compound of V, Cr, Fe, Co or Ni that is really a metal, or make a real gap far too wide: in one of our tests three times the measured one.", "The remaining notes are on the crystal's structure and ground state.", "r²SCAN+rVV10 can choose the wrong magnetic order, or give one to a crystal that really has none."], "structure": {"origin_choice": 2, "cell": {"a": 5.992, "b": 13.643, "c": 24.238}, "sites": [["Cs", "16g", 0.125, 0.125, 0.3014], ["Cd", "8a", 0.125, 0.125, 0.125], ["Cr", "8b", 0.125, 0.125, 0.625], ["S", "32h", 0.0854, 0.2807, 0.8227]], "relaxed_in": "r²SCAN+rVV10", "starting_structure": "a calculated one from the Alexandria database"}, "values": {"band_gap_eV": 2.38, "gap_type": "direct", "least_direct_gap_eV": 2.38}, "ground_state": {"method": "r²SCAN+rVV10", "program": "dft", "energy_above_hull_meV_per_atom": 77, "band_gap_eV": 1.29, "magnetic_order": "antiferromagnetic"}, "run_times": {"this_property": ["HSE06 single point with band energies (32 atoms, 6 k-points, bands at 7 k-points, spin-polarised): 2.4 min on 32 vCPUs (Intel Xeon)."]}}